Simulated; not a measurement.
{"formula": "InSn4As5", "space_group": "R3m", "property": "orbital make-up of the electronic states", "method": {"name": "r²SCAN+rVV10, with Löwdin's projections of the states", "program": "our DFT code", "known_error": "In our tests on 61 crystals, our DFT code and VASP agreed within 0.05 eV on a centre and 1 point on a share nine times in ten, but another choice of orbitals often changes a share by 10 to 60% of itself, and typically moves a centre by 0.1 eV, or by 0.3 for an early metal's d and 0.7 for a metal's p."}, "notes": ["Our DFT code projects the states on free atoms' orbitals, made orthogonal by Löwdin's method, and our own script averages over energy, so counts and shares are approximate.", "A shell's centre is the mean energy of the middle 80% of its filled states, over all its element's atoms, and its marks are the means around their 10% and 90% points. Its count includes its share of the bonds, so a formally empty shell has one too.", "Energies are from the valence-band top, and states are counted down to −17 eV. A shell may have gaps between its marks, so its centre is a mean and needn't be a level. Weight in a distant band can pull a mark far out, and the centre too.", "The shares of the highest filled and the lowest empty state are means over any states that are degenerate with them. Those within 0.3 eV can differ, since a flatter band nearby can outweigh that state.", "The rest of the states lies in shells that aren't named, such as most elements' outer s, or in no orbital, as between the atoms.", "These states are calculated without spin–orbit coupling, which would split In 5p and Sn 5p."], "caution": "The crystal's structure or ground state is in some doubt; see the notes after the results.", "structure": {"cell": {"a": 4.119, "c": 65.685}, "sites": [["In", "3a", 0, 0, 0], ["Sn", "3a", 0, 0, 0.1947], ["Sn", "3a", 0, 0, 0.3887], ["Sn", "3a", 0, 0, 0.6074], ["Sn", "3a", 0, 0, 0.8017], ["As", "3a", 0, 0, 0.155], ["As", "3a", 0, 0, 0.3492], ["As", "3a", 0, 0, 0.546], ["As", "3a", 0, 0, 0.7399], ["As", "3a", 0, 0, 0.9606]], "relaxed_in": "r²SCAN+rVV10", "starting_structure": "a calculated one from the Alexandria database"}, "values": {"filled_shells": {"In 5s": {"electrons_per_atom": 1.0, "centre_eV": -6.33, "lower_mark_eV": -11.7, "upper_mark_eV": -2.7}, "In 5p": {"electrons_per_atom": 1.7, "centre_eV": null, "lower_mark_eV": null, "upper_mark_eV": -1.2}, "Sn 5s": {"electrons_per_atom": 1.5, "centre_eV": -6.93, "lower_mark_eV": -11.7, "upper_mark_eV": -2.1}, "Sn 5p": {"electrons_per_atom": 2.2, "centre_eV": null, "lower_mark_eV": null, "upper_mark_eV": -0.7}, "As 4s": {"electrons_per_atom": 1.6, "centre_eV": -10.84, "lower_mark_eV": -12.3, "upper_mark_eV": -5.4}, "As 4p": {"electrons_per_atom": 3.6, "centre_eV": -2.92, "lower_mark_eV": -6.7, "upper_mark_eV": -0.9}}, "shares_within_0.3_eV_of_the_valence_band_top_percent": {"As 4p": 50, "Sn 5p": 28, "Sn 5s": 10, "In 5p": 5, "As 4s": 3, "In 5s": 2, "the rest": 2}, "shares_within_0.3_eV_of_the_conduction_band_bottom_percent": {"Sn 5p": 36, "As 4p": 29, "Sn 5s": 17, "As 4s": 12, "In 5p": 1, "the rest": 5}, "shares_of_the_highest_filled_state_percent": {"As 4p": 54, "Sn 5p": 23, "Sn 5s": 10, "In 5p": 5, "As 4s": 4, "In 5s": 2, "the rest": 2}, "shares_of_the_lowest_empty_state_percent": {"As 4p": 33, "Sn 5s": 28, "Sn 5p": 20, "As 4s": 16, "the rest": 2}}, "ground_state": {"method": "r²SCAN+rVV10", "program": "our DFT code", "energy_above_hull_meV_per_atom": 106, "magnetic_order": "none"}, "notes_on_the_results": {"notes": ["Part of In 5p lies far down, among the s bands, which pull its lower mark down to −11.5 eV, and can pull its centre too, which comes out at −4.73 eV, so neither is given as a value.", "Part of Sn 5p lies far down, among the s bands, which pull its lower mark down to −10.7 eV, and can pull its centre too, which comes out at −3.44 eV, so neither is given as a value.", "The remaining notes are on the crystal's structure and ground state.", "In r²SCAN+rVV10, a gap as narrow as this crystal's is often half the real one, or less."]}, "run_times": {"this_property": ["Our DFT code, r²SCAN+rVV10 single point with density of states (10 atoms, 8×8×8 k-mesh, 16×16×16 k-mesh for the density of states): 2.4 min on 16 vCPUs (AMD EPYC)."]}}